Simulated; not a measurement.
{"formula": "PaOCl2", "space_group": "Pbam", "property": "altermagnetism and spin splitting", "method": {"name": "r²SCAN", "program": "dft", "known_error": "Its classing of a given order agreed with a second analysis for all 137 antiferromagnets in our tests, so it is as sure as the calculated order and structure."}, "notes": ["The values leave out spin–orbit coupling.", "The remaining notes are on the crystal's structure and ground state.", "Few compounds of Pa have been made, so a missing competing phase is likelier than usual.", "A partly filled 5f shell has several states in r²SCAN, and a calculation can end in one that is up to 0.1 eV per atom above the lowest, with another gap and another ranking of the magnetic orders.", "The moments on protactinium are the spins alone, without the orbital moment, which opposes the spin and is usually as large or larger. The real moments on protactinium, and their order, may be quite different, or they may vanish.", "r²SCAN puts the filled 5f levels of protactinium too high and the empty ones too low, so the real gap may be much wider than r²SCAN's, as it was by 1.5 to 2 eV in our tests of three dioxides.", "With spin–orbit coupling a gap in r²SCAN is usually too narrow, so it needn't be nearer the real one than the gap without.", "r²SCAN can choose the wrong magnetic order, or give one to a crystal that really has none."], "caution": "Some of these results are doubtful; see the notes after them.", "structure": {"cell": {"a": 15.507, "b": 18.087, "c": 4.01}, "sites": [["Pa", "4g", 0.1672, 0.2521, 0], ["Pa", "4g", 0.2166, 0.0285, 0], ["Pa", "4h", 0.1564, 0.6658, 0.5], ["O", "4g", 0.2379, 0.6509, 0], ["O", "4h", 0.2216, 0.2397, 0.5], ["O", "4h", 0.2281, 0.5581, 0.5], ["Cl", "4g", 0.0649, 0.5852, 0], ["Cl", "4g", 0.0737, 0.119, 0], ["Cl", "4g", 0.1355, 0.783, 0], ["Cl", "4g", 0.1754, 0.4054, 0], ["Cl", "4h", 0.0359, 0.2817, 0.5], ["Cl", "4h", 0.1208, 0.9568, 0.5]], "relaxed_in": "r²SCAN", "starting_structure": "a calculated one from the Materials Project"}, "values": {"is_altermagnet": false, "largest_spin_moment_within_a_sphere_μB": 0.81}, "ground_state": {"method": "r²SCAN", "program": "dft", "energy_above_hull_meV_per_atom": 0, "magnetic_order": "antiferromagnetic"}, "notes_on_the_results": {"notes": ["In the calculated order, spins are parallel out to 4.12 Å, and opposed in all of the Pa1–Pa2 pairs at 5.31 Å and in none of the Pa1–Pa3 pairs at 5.60 Å. An element's sites are numbered as they come in the structure. The real crystal's pattern can be another.", "It isn't an altermagnet, since an inversion takes one spin's atoms to the other's, which makes the two spins' bands the same at every k-point. Of the orders that were searched, the best altermagnet lies within 1 meV per Pa of it, which is too close to rank. That compares the best order of each sort on the structure and k-points of the search's rougher runs, and so leaves out what each gains by relaxing.", "The remaining notes are on the crystal's structure and ground state.", "The ground state's band edges weren't searched for again with spin–orbit coupling, so its gap with that may be too wide."]}}